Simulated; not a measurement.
{"formula": "CoTe2", "space_group": "P6_3mc", "property": "optical response and colour of a metal", "method": {"name": "r²SCAN+rVV10", "program": "dft", "known_error": "In our tests on 21 metals, its reflectance near 633 nm missed the measured one by 4 percentage points in the median, but by 19 to 28 in copper, TiN and AuAl₂, and in an earlier test by 38 in VN."}, "notes": ["The spectrum is that of independent particles, without local fields or spin–orbit coupling. The free electrons' damping isn't calculated, but taken as 0.1 eV. The transitions between bands are smeared by 0.1 eV, and their lifetimes, which would smooth peaks and dips, are left out.", "A reflectance is a flat surface's at normal incidence, and the colour is that of its mirror reflection in daylight. They and ε are means over polarisations. The film is free-standing and has that mean ε, and the sunlight is AM1.5G. The sphere is far smaller than the wavelength, and a value for a range is a mean over photon energy.", "Local fields would change ε most for light polarised perpendicular to its layers.", "The lowest plasmon is taken as the first energy at which ε₁ rises through zero with an ε₂ under 2, or under 5 if that zero is sharp. The strongest peak of energy loss can lie far higher. Over 8 eV ε₁ often grazes zero, so the plasmon can be many eV wide, and another zero could have counted. Its energy hasn't been tested against measurement."], "values": {"unscreened_plasma_energy_of_free_electrons_eV": 3.94, "least_unscreened_plasma_energy_over_polarisations_eV": 2.24, "polarisation_of_plasmon_and_onset": "across c", "lowest_plasmon_eV": 18.69, "interband_onset_eV": null, "reflectance_percent": {"450 nm": 43, "550 nm": 50, "633 nm": 47, "650 nm": 47}, "permittivity_at_633_nm": {"ε1": 2.1, "ε2": 16}, "interband_ε2": {"0.5 eV": 19, "0.75 eV": 26, "1 eV": 23, "1.25 eV": 34, "1.5 eV": 20, "2 eV": 16, "3 eV": 11, "5 eV": 4.9}, "colour_CIELAB": {"L*": 75, "a*": -5, "b*": 5, "C*": 7}, "sunlight_absorbed_by_an_opaque_piece_percent": 47, "daylight_through_a_10_nm_film_percent": 28, "width_of_hyperbolic_range_eV": 0.0, "absorption_of_a_small_sphere_in_water_um2_per_um3": {"400 to 700 nm": 17, "700 to 1350 nm": 6.3}, "mean_interband_ε2_from_800_to_2500_nm": 25}, "structure": {"cell": {"a": 3.708, "c": 11.582}, "sites": [["Co", "2b", "1/3", "2/3", 0], ["Te", "2a", 0, 0, 0.1169], ["Te", "2b", "1/3", "2/3", 0.3836]], "relaxed_in": "r²SCAN+rVV10", "starting_structure": "a calculated one from the Open Quantum Materials Database"}, "ground_state": {"method": "r²SCAN+rVV10", "program": "dft", "energy_above_hull_meV_per_atom": 35, "magnetic_order": "none"}, "notes_on_the_results": {"notes": ["The free electrons' plasma energy is 3.94 eV (4.6 across c and 2.2 along c). The plasmon is given for light polarised across c, where the crystal conducts best. That polarisation's ε₁ first rises through zero at 1.04 eV, but with an ε₂ of 24 that is too damped to count as a plasmon. The lowest zero that is sharp, or has little loss, is the plasmon at 18.69 eV.", "Up to 8 eV, the mean ε₂ of the transitions between bands has local peaks of 34 at 1.2 eV, 13 at 3.7 eV, 8.1 at 5.3 eV and 6.0 at 6.7 eV. For light polarised across c, the ε₂ of the transitions between bands is already over 1 at 0.3 eV, the lowest energy that is looked at, so no onset is given. A clear window, in which it stays under 1 just above the plasmon, is looked for only where the plasmon lies under 5 eV.", "At 633 nm, by axis, ε is 1.3 + 19i across c and 3.7 + 11i along c. Depending on the polarisation, it reflects 51% across c and 39% along c, a contrast of 13 points by the unrounded values.", "Between 0.5 and 5 eV, a small sphere of it in water absorbs with its most prominent peak at 4.51 eV, where its cross-section for each volume is 80 μm² per μm³ and ε is −2.1 + 4.8i for the polarisation that absorbs most. The sphere's plasmon needs ε₁ near −3.5 and a small ε₂.", "From 2.12 eV to 3.26 eV, ε₁ is negative for one polarisation and positive for another, and that is the widest of several such stretches. But to count as hyperbolic it has to be larger in size than ε₂ in both, and no such range is 0.05 eV wide. Within that stretch it comes nearest at 2.52 eV, where ε is −4.8 + 13i across c and 5.2 + 10i along c.", "The remaining notes are on the crystal's structure and ground state.", "The crystal's relaxation began in space group Cmc2_1 with 6 atoms in the primitive cell, and ended within 0.03 Å of the higher symmetry of space group P6_3mc.", "The crystal lies 35 meV per atom above another structure of this formula, a measured one (COD 1011357) in space group Pnnm."]}, "run_times": {"this_property": ["r²SCAN+rVV10 single point with independent-particle optics (6 atoms, 480 k-points, 240-point k-mesh for the optics, 100 bands, k·p interpolation between the k-points): 2.6 min on 4 vCPUs (Intel Xeon)."]}}